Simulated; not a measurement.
{"formula": "Rb2P3", "space_group": "Fddd", "property": "refractive index and optical absorption", "method": {"name": "r²SCAN+rVV10 by independent particles, moved to HSE06's gap, without excitons, local fields, phonons or spin–orbit coupling", "program": "dft", "known_error": "In our tests on 54 crystals with direct gaps over 1.2 eV, it missed the refractive index measured below the gap by 3% on average, while Abbe numbers were about a quarter too high, and absorption near the edge was often only half the measured."}, "notes": ["Local fields, which are strong in a molecule or a molecular ion, would lower the index most along its bonds, and can halve the birefringence.", "The onsets share the error of HSE06's gap. In our tests on 150 semiconductors to which it gave 1 to 4 eV, HSE06 missed the measured gap by 0.3 eV on average, and was up to about 1 eV too narrow in ionic ones.", "Coordinates of k are in the reciprocal axes of the conventional cell.", "The remaining notes are on the crystal's structure and ground state.", "The gap in r²SCAN+rVV10 is typically 20 to 30% too narrow, by our tests."], "values": {"refractive_index_at_long_wavelengths": 2.41, "electronic_permittivity": 5.91, "refractive_index_at_589_nm": 3.57, "refractive_index_at_589_nm_by_polarisation": {"along a": 4.01, "along b": 4.47, "along c": 2.23}, "birefringence_at_long_wavelengths": 0.642, "birefringence_at_589_nm": 2.238, "abbe_number": null, "onset_of_direct_absorption_at_1_per_μm_eV": 1.98, "onset_above_band_gap_eV": 0.25, "onset_of_direct_absorption_at_10_per_μm_eV": 2.05, "direct_absorption_at_589_nm_per_μm": 21, "efficiency_of_an_ideal_solar_cell_0.5_μm_thick_by_direct_absorption_percent": 20.8}, "structure": {"origin_choice": 2, "cell": {"a": 8.49, "b": 15.282, "c": 19.283}, "sites": [["Rb", "16g", 0.125, 0.125, 0.2514], ["Rb", "16g", 0.125, 0.125, 0.4858], ["P", "16f", 0.125, 0.4846, 0.125], ["P", "32h", 0.0956, 0.3045, 0.877]], "relaxed_in": "r²SCAN+rVV10", "starting_structure": "a calculated one from the Open Quantum Materials Database"}, "ground_state": {"method": "r²SCAN+rVV10", "program": "dft", "energy_above_hull_meV_per_atom": 0, "magnetic_order": "none"}, "notes_on_the_results": {"notes": ["Every transition is moved up by 0.43 eV, which makes the least direct gap 1.74 eV, as in HSE06. That is also its band gap, to within 0.02 eV.", "The transition across r²SCAN+rVV10's least direct gap, at a point near k = (0, 0, 0.47), is weak: its Kane energy 2|p|²/m is 0.02 eV, as a mean over polarisations (0.00 along a, 0.00 along b and 0.06 along c). The first transition at that point whose mean Kane energy is 1 eV or more lies 2.31 eV higher.", "Some polarisation reaches 1 per μm at 1.97 eV, and at 2.08 eV all of them do, a spread of 0.11 eV. By axis, it is first reached at 1.98 eV along a, 1.97 eV along b and 2.08 eV along c.", "Up to 9 eV, the mean ε₂, smoothed by 0.1 eV, has peaks of 8.3 at 2.3 eV, 5.8 at 4.7 eV, 9.2 at 6.0 eV and 5.7 at 7.8 eV.", "Light of 589 nm lies above the direct gap, so the index there is the real part of a complex one, which we haven't tested and which can change fast with the wavelength. The mean index doesn't rise from 656 nm to 486, where it is 3.04 and 2.27, so it has no Abbe number.", "The mean indices, the absorption, its onsets and the efficiency are from n and k averaged over the three principal polarisations, whose permittivities are the eigenvalues of the complex tensor. The electronic permittivity is the mean of those eigenvalues in the static limit, and so needn't be the mean index squared. At 589 nm the three polarisations have indices of 2.23, 4.01 and 4.47, and coefficients 4πk/λ of 1.6, 12 and 50 per μm. Where the polarisations differ much, a real film or powder can be far from their mean, depending on its grains' size and orientation.", "Sunlight (AM1.5G) offers 21.6 mA/cm² above the band gap of 1.73 eV, of which a film 500 nm thick on a mirror, with no reflection at its front, absorbs 15.8. With only the radiative loss of a perfect absorber with that gap, a film's efficiency would be 20.8%."]}, "run_times": {"this_property": ["HSE06 single point with band energies (20 atoms, 45 k-points, bands at 7 k-points): 45 s on 32 vCPUs (Intel Xeon).", "r²SCAN+rVV10 single point with independent-particle optics (20 atoms, 32 k-points, 16-point k-mesh for the optics, 175 bands, k·p interpolation between the k-points): 2.1 min on 4 vCPUs (Intel Xeon).", "r²SCAN+rVV10 single point with independent-particle optics (20 atoms, 32 k-points, 1 k-point for the optics, 33 empty bands): 63 s on 4 vCPUs (Intel Xeon).", "Together these used 37 vCPU-minutes."]}}